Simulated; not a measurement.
{"formula": "La2Cu4AuGa3", "space_group": "P-4m2", "property": "Mössbauer parameters", "of": {"nucleus": "197Au"}, "method": {"name": "r²SCAN", "program": "dft", "known_error": "Those of linear gold(I) were 11 to 38% too small, and those of square-planar gold(III) up to 1.9 mm/s off, most of all where the measured one is near zero."}, "notes": ["Spin–orbit coupling is left out, which can move the gradients at and beside Au. In our tests it moved some heavy elements' by next to nothing, and Bi's in Bi₂Se₃ by over half.", "The line was fitted to shifts from −1.47 to +2.45 mm/s, so one outside that range may be further off."], "structure": {"cell": {"a": 4.346, "c": 9.871}, "sites": [["La", "2g", 0, 0.5, 0.2469], ["Cu", "1a", 0, 0, 0], ["Cu", "1b", 0.5, 0.5, 0], ["Cu", "2g", 0, 0.5, 0.6357], ["Au", "1c", 0.5, 0.5, 0.5], ["Ga", "1d", 0, 0, 0.5], ["Ga", "2g", 0, 0.5, 0.8808]], "relaxed_in": "r²SCAN", "starting_structure": "a calculated one from the Alexandria database"}, "values": {"sites": {"Au": {"isomer_shift_mm_per_s": null, "quadrupole_splitting_mm_per_s": 2.33, "Vzz_1e21_V_per_m2": 21.9, "asymmetry": 0, "Vzz_axis": "along c"}}}, "ground_state": {"method": "r²SCAN", "program": "dft", "energy_above_hull_meV_per_atom": 65, "magnetic_order": "none"}, "notes_on_the_results": {"notes": ["The parameters are for atoms at rest. Velocities are for the γ ray of 77.3 keV. The splitting has the sign of eQVzz, for the ground level's tabulated quadrupole moment Q of +547 mb (Stone, IAEA, INDC(NDS)-0833, 2021).", "At Au the isomer shift comes out as +4.54 mm/s.", "By Löwdin's projections in the DFT code, Au's d orbitals hold 9.65 electrons, and dxy + dx²−y² − (dxz + dyz)/2 − dz² is 0.00, with z along the axis of Vzz. These counts move charge from anions to cations, so they compare only between sites with like neighbours, and to about 0.03 electron. A positive imbalance makes Vzz more positive, but uneven p orbitals, which aren't counted, often outweigh it.", "The isomer shift is against a source in Pt, from the density at the nucleus by a straight line that is fitted to the measured shifts of 12 sites. It misses those by nearly a fifth of their range, so the shift isn't given as a value."]}, "run_times": {"this_property": ["r²SCAN single point with electric field gradients (10 atoms, 2,250 k-points): 5.3 min on 4 vCPUs (Intel Xeon).", "r²SCAN single point with electric field gradients on a coarser k-mesh as a check (10 atoms, 968 k-points): 60 s on 4 vCPUs (Intel Xeon).", "r²SCAN single point (10 atoms, 486 k-points): 2.1 min on 4 vCPUs (Intel Xeon).", "Together these used 33 vCPU-minutes."]}}